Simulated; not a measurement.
{"formula": "MnPd7Sb2Te2", "space_group": "I4/mmm", "property": "relaxed structure and formation energy", "method": {"name": "r²SCAN", "program": "dft", "known_error": "On magnetic metals in our tests, it missed measured formation enthalpies by 0.08 eV per atom and volumes by 2% on average. Its competing phases and elements may have used any of our builds. Put on one zero, their energies agreed within 0.13 meV per atom in nine of ten, but about one magnetic run in fifty ended in another state."}, "notes": ["A learned potential took the relaxation's first steps, and DFT finished it. No distortion of lower symmetry was looked for, except any that an order of spins or orbitals brings, so the crystal may be unstable against one.", "The values with spin–orbit coupling rest on a further run, with no atom moved and the spins started along c. All the others leave it out.", "The hull is built from a list of measured and predicted phases of these elements, in the same method. Most of those were relaxed by a learned potential and then loosely by DFT, which in a few left the potential's cell as it was.", "In our tests the cohesive energies of 22 transition metals missed by 0.4 eV per atom on average, and a compound carries its elements' errors in proportion.", "The states at the Fermi level are averaged over about 0.1 eV.", "A label such as Pd1 counts that element's sites, in the structure's order.", "Our list of phases has no other structure of this formula, so none was compared.", "r²SCAN can give a metal moments that are too large, or that the real one lacks, and can choose the wrong order."], "caution": "Some of these results are doubtful; see the notes after them.", "values": {"formation_energy_eV_per_atom": -0.371, "energy_above_hull_meV_per_atom": 93, "cohesive_energy_eV_per_atom": 3.83, "band_gap_eV": 0.0, "states_at_fermi_level_per_eV_per_atom": 0.38, "unenhanced_sommerfeld_coefficient_mJ_per_K2_per_mol_of_atoms": 0.89, "density_g_per_cm3": 8.93, "volume_Å3_per_atom": 20.12, "magnetic_order": "ferromagnetic", "kind_of_order_is_decided_in_this_method": false, "net_moment_μB_per_formula_unit": 4.36, "formation_energy_with_spin_orbit_eV_per_atom": -0.366, "band_gap_with_spin_orbit_eV": 0.0, "states_at_fermi_level_with_spin_orbit_per_eV_per_atom": 0.4, "dimensions_of_bonding": 3, "is_polar": false, "nearest_neighbours_Å": {"Pd–Sb": 2.61, "Pd–Te": 2.71, "Mn–Pd": 2.78, "Pd–Pd": 2.78}, "neighbours": {"Mn": "12 Pd (8 at 2.78 and 4 at 2.80 Å) [cuboctahedron]", "Pd1": "8 Pd at 2.78 Å and 4 Mn at 2.80 Å [cuboctahedron]", "Pd2": "1 Sb at 2.61 Å and 5 Te (1 at 2.71 and 4 at 2.80 Å)", "Pd3": "2 Sb at 2.61 Å, 2 Mn at 2.78 Å and 6 Pd (2 at 2.78 and 4 at 2.80 Å)", "Sb": "5 Pd at 2.61 Å", "Te": "5 Pd (1 at 2.71 and 4 at 2.80 Å) [TePd₅ square pyramid]"}, "shortest_distances_of_other_pairs_Å": {"Mn–Mn": 3.96, "Sb–Sb": 3.96}, "lowest_mixture_of_other_formulas": [{"formula": "Pd8Sb3", "space_group": "R-3c", "share_of_atoms": 0.611, "formation_energy_eV_per_atom": -0.45, "structure_is_from": "the Materials Project"}, {"formula": "Pd3Te2", "space_group": "R32", "share_of_atoms": 0.221, "formation_energy_eV_per_atom": -0.398, "structure_is_from": "OQMD"}, {"formula": "MnTe", "space_group": "P4/nmm", "share_of_atoms": 0.157, "formation_energy_eV_per_atom": -0.607, "structure_is_from": "our own calculations"}, {"formula": "Mn7Pd9", "space_group": "I4/mmm", "share_of_atoms": 0.011, "formation_energy_eV_per_atom": -0.521, "structure_is_from": "the Materials Project"}], "energy_above_that_mixture_meV_per_atom": 93}, "structure": {"cell": {"a": 3.956, "c": 30.863}, "sites": [["Mn", "2a", 0, 0, 0], ["Pd", "2b", 0, 0, 0.5], ["Pd", "4e", 0, 0, 0.2969], ["Pd", "8g", 0, 0.5, 0.0633], ["Sb", "4e", 0, 0, 0.3815], ["Te", "4e", 0, 0, 0.209]], "relaxed_in": "r²SCAN", "before_relaxation": {"source": "a calculated one from the Alexandria database", "space_group": "I4/mmm", "cell": {"a": 3.976, "c": 31.157}, "sites": [["Mn", "2a", 0, 0, 0], ["Pd", "2b", 0, 0, 0.5], ["Pd", "4e", 0, 0, 0.2972], ["Pd", "8g", 0, 0.5, 0.0631], ["Sb", "4e", 0, 0, 0.3816], ["Te", "4e", 0, 0, 0.2099]]}}, "notes_on_the_results": {"notes": ["Through its 5 Te, Pd2 shares edges with 8 Pd, and corners with 4 Pd (Pd–Te–Pd 173°). That count leaves out Mn and Sb.", "The formation energy is relative to antiferromagnetic δ-Mn (lower in r²SCAN than its usual form), fcc Pd (ferromagnetic in r²SCAN, unlike the real metal; the moments lower that metal by about 10 meV per Pd atom), rhombohedral Sb and trigonal Te.", "The MnTe in the mixture lies 49 meV per atom below its usual form, which is in space group P6_3/mmc (COD 1537607).", "The magnetic order is undecided, since the lowest states are too close to rank with confidence."]}, "run_times": {"relaxation_and_ground_state": ["The learned potential PET-OMat, first guess at the structure, which DFT may not use (12 atoms): 15 s on 4 vCPUs (AMD EPYC).", "r²SCAN single point, 2 runs (12 atoms, spin-polarised): 37 s (200 k-points, light settings) and 53 s (49 k-points) on 4 vCPUs (Intel Xeon).", "r²SCAN single point, 7 runs (spin-polarised): from 14 s (24 atoms, 100 k-points, light settings) to 97 s (48 atoms, 128 k-points, light settings) on 16 vCPUs, summing to 4.7 min.", "r²SCAN relaxation (12 atoms, 200 k-points, spin-polarised, 6 steps): 24 s on 16 vCPUs (Intel Xeon).", "r²SCAN single point (24 atoms, 196 k-points, spin-polarised): 9.9 min on 16 vCPUs (Intel Xeon).", "r²SCAN single point with band energies (12 atoms, 400 k-points, bands at 119 k-points, spin-polarised): 47 s on 16 vCPUs (Intel Xeon).", "r²SCAN single point with density of states (12 atoms, 81 k-points, 648-point k-mesh for the density of states, spin-polarised): 12 s on 16 vCPUs (AMD EPYC).", "r²SCAN+SOC single point with density of states (12 atoms, 81 k-points, 648-point k-mesh for the density of states): 74 s on 16 vCPUs (Intel Xeon).", "Together these used 4.7 vCPU-hours."]}}